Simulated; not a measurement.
{"material": "Pt2In3", "space_group": "P-3m1 (164)", "method": "Plane-wave PAW DFT in our DFT code, on a perfect, fully ordered crystal, which may really be disordered, or stable only at another pressure or temperature. The main method, r²SCAN, relaxed it at 0 K within its space group, and searched its primitive cell for a lower electronic or magnetic state. Its Fermi surface is in r²SCAN, PBEsol, LAK (the meta-GGA of Lebeda, Aschebrock and Kümmel), HSE06 and r²SCAN with spin–orbit coupling, all from that structure and any moments, with no further search. Spin–orbit coupling is left out unless it's named. The interpolated bands were cut into sheets at a row of energies, for a thermal mean at 295 K, and Chambers's formula was summed over the electrons' semiclassical orbits on them, without magnetic breakdown. Except in any section on phonons, the scattering isn't calculated. Every state is assumed to have either the same mean free path λ or the same relaxation time, whose size then cancels from the weak-field Hall coefficient.", "definitions": "The Hall tensor R is that of E = (R B) × J, and is negative for electrons. Its mean is a third of its trace. The Hall density is 1/|eR|, from that mean, and counts the carriers only for a single round pocket. ρλ is the resistivity times an equal path, and its mean is that of the mean conductivity. The Hall mobility is the size of the mean R over the mean resistivity, so in an anisotropic metal it mixes directions. It's left out where the anisotropy is extreme, or puts it above the mobility for every choice of axes. The ballistic conductance is per area of the named plane. x lies along a, y in the plane of a and b, and z at right angles to both.", "tests": "Our tests, as shares of a Hall tensor's largest component (or of 0.5e-10 m³/C, if that is more), for assumed scattering: in the main method, finer meshes and sheets moved about 4,000 metals' tensors at 0 K by a median 0.3%, about one in 100 by over 10%, and the worst by 56%. Our own sum over the triangles stands in for the orbits where the usual sheets failed, where ρλ differs over tenfold between directions, or where the tensors at 0 and 295 K lie very far apart. In PBEsol, VASP with BoltzTraP2 repeated 131 cells of up to 8 atoms within a median 2.5% for equal paths and 5% for equal times, though a tenth were over about 20% off, and the worst 73%. The finer settings moved the mean transverse magnetoresistance at 100 T nm by a median 0.3% of itself and up to 20%, where it's over 0.001%. HSE06's k-mesh is twice as coarse as the others', and neither it nor the phonons' meshes were tested.", "lab_check": "Our Hall coefficients missed their lab check, which was fixed beforehand for equal paths. In 15 nonmagnetic compounds at room temperature, two of them silicides and none an aluminide, the main method's differed from the measured ones by a median 59%, with one sign wrong, and 5 of 14 elements' signs were wrong too. For equal times the compounds' differed by 57%, with no sign wrong. With the phonons' own scattering they differed by 39%, with no sign wrong, in the 14 that gave a value. Most of the measurements are of films or were read off figures, and three doubtful ones were left out. Other studies of three of our worst misses, which we looked for only afterwards, differ from those used by up to tenfold and lie nearer to ours, so these figures may overstate our errors up to twofold.", "series": ["The In–Pt system: Hall coefficients", "Crystals in P-3m1 with 1+2 In and 2 X in the primitive cell: Hall coefficients", "Crystals in P-3m1 with 2 Pt and 1+2 X in the primitive cell: Hall coefficients"], "with_the_phonons'_scattering": {"method": "The linearised Boltzmann equation was solved at 295 K, at each functional's own 0 K lattice and without spin–orbit coupling, with harmonic phonons and their couplings from density-functional perturbation theory. It leaves out thermal expansion, anharmonicity, defects and all other scattering. The mean free path is ρλ over the resistivity, averaged over three axes.", "by_method": {"r²SCAN": {"Hall_coefficient_1e-10_m3_C": {"field along a": 5.4, "field along c": 5.75, "mean": 5.52}, "resistivity_uohm_cm": {"along a": 7.67, "along c": 14.4, "mean": 9.09}, "mean_free_path_nm": 20.3, "Hall_mobility_cm2_V_s": 61.0, "cell_lengths_A": [4.569, 4.569, 5.566]}}, "the_resistivity's_lab_check": "This method missed its lab check. At room temperature the main method differed from the measured phonon-limited resistivities of 10 compounds by a factor of 1.6 on average (7 too low). Studies of one compound can differ by 70%. It differed from 16 less certain values, most of which include defects' resistance, by a factor of 1.9 on average (15 too low)."}, "Hall_coefficient_at_295_K_for_assumed_scattering_1e-10_m3_C": {"r²SCAN": {"equal_mean_free_paths": {"field along a": 4.58, "field along c": 4.92, "mean": 4.69}, "equal_relaxation_times": {"field along a": 4.99, "field along c": 5.34, "mean": 5.1}}, "PBEsol": {"equal_mean_free_paths": {"field along a": 4.33, "field along c": 4.65, "mean": 4.43}, "equal_relaxation_times": {"field along a": 5.24, "field along c": 5.29, "mean": 5.25}}, "LAK": {"equal_mean_free_paths": {"field along a": 5.46, "field along c": 5.62, "mean": 5.51}, "equal_relaxation_times": {"field along a": 5.25, "field along c": 5.45, "mean": 5.32}}, "HSE06": {"equal_mean_free_paths": {"field along a": 4.05, "field along c": 4.7, "mean": 4.27}, "equal_relaxation_times": {"field along a": 4.61, "field along c": 5.27, "mean": 4.83}}, "r²SCAN with spin–orbit coupling": {"equal_mean_free_paths": {"field along a": 5.17, "field along c": 5.51, "mean": 5.29}, "equal_relaxation_times": {"field along a": 5.26, "field along c": 5.55, "mean": 5.36}}}, "its_mean_for_equal_paths": {"sign": "All 5 methods with a value have it positive, though they share that assumption.", "range_across_methods_1e-10_m3_C": 1.24, "as_percent_of_their_mean_size": 26.0}, "from_that_mean": {"r²SCAN": {"sign": "as of holes", "Hall_density_1e22_per_cm3": 1.33, "Hall_density_per_atom": 0.268, "Hall_mobility_for_each_nm_of_path_cm2_V_s": 2.54}, "PBEsol": {"sign": "as of holes", "Hall_density_1e22_per_cm3": 1.41, "Hall_density_per_atom": 0.283, "Hall_mobility_for_each_nm_of_path_cm2_V_s": 2.45}, "LAK": {"sign": "as of holes", "Hall_density_1e22_per_cm3": 1.13, "Hall_density_per_atom": 0.228, "Hall_mobility_for_each_nm_of_path_cm2_V_s": 2.87}, "HSE06": {"sign": "as of holes", "Hall_density_1e22_per_cm3": 1.46, "Hall_density_per_atom": 0.294, "Hall_mobility_for_each_nm_of_path_cm2_V_s": 2.34}, "r²SCAN with spin–orbit coupling": {"sign": "as of holes", "Hall_density_1e22_per_cm3": 1.18, "Hall_density_per_atom": 0.238, "Hall_mobility_for_each_nm_of_path_cm2_V_s": 2.74}}, "by_band_in_r²SCAN_for_equal_paths": {"about": "The bands near the Fermi level, upwards in energy, but for those with next to no part. Two that a screw axis sticks together on a face of the zone count as one.", "bands": [{"percent_of_the_conductivity": 16.3, "part_of_the_mean_Hall_coefficient_1e-10_m3_C": 1.54}, {"percent_of_the_conductivity": 33.2, "part_of_the_mean_Hall_coefficient_1e-10_m3_C": 1.6}, {"percent_of_the_conductivity": 48.7, "part_of_the_mean_Hall_coefficient_1e-10_m3_C": 2.17}, {"percent_of_the_conductivity": 1.8, "part_of_the_mean_Hall_coefficient_1e-10_m3_C": -0.612}]}, "magnetoresistance": {"about": "The rise of the resistivity in a field, in % and to no finer than 0.001, for equal paths. It depends only on the field times the path. A mean is over fields and currents along x, y and z. These values have no lab check.", "transverse_mean": {"r²SCAN": {"100 T nm": 0.98, "1000 T nm": 29.0}, "PBEsol": {"100 T nm": 1.0, "1000 T nm": 31.0}, "LAK": {"100 T nm": 0.87, "1000 T nm": 24.0}, "HSE06": {"100 T nm": 1.0, "1000 T nm": 29.0}, "r²SCAN with spin–orbit coupling": {"100 T nm": 0.73, "1000 T nm": 24.0}}, "longitudinal_mean": {"r²SCAN": {"100 T nm": 0.47, "1000 T nm": 11.0}, "PBEsol": {"100 T nm": 0.52, "1000 T nm": 12.0}, "LAK": {"100 T nm": 0.41, "1000 T nm": 9.5}, "HSE06": {"100 T nm": 0.47, "1000 T nm": 10.0}, "r²SCAN with spin–orbit coupling": {"100 T nm": 0.31, "1000 T nm": 8.5}}, "in_r²SCAN_at_100_T_nm": {"field along x": {"current along x": 0.33, "current along y": 0.59, "current along z": 1.7}, "field along y": {"current along x": 0.59, "current along y": 0.34, "current along z": 1.7}, "field along z": {"current along x": 0.66, "current along y": 0.66, "current along z": 0.73}}}, "Fermi_surface": {"r²SCAN": {"rho_lambda_1e-16_ohm_m2": {"along a": 15.7, "along c": 28.6, "mean": 18.5}, "mean_speed_1e5_m_s": 11.0, "ballistic_conductance_1e15_S_m2": {"(0001)": 0.31, "(10-10)": 0.447, "(11-20)": 0.437, "(10-11)": 0.415}}, "PBEsol": {"rho_lambda_1e-16_ohm_m2": {"along a": 15.5, "along c": 27.5, "mean": 18.1}, "mean_speed_1e5_m_s": 10.1, "ballistic_conductance_1e15_S_m2": {"(0001)": 0.318, "(10-10)": 0.455, "(11-20)": 0.442, "(10-11)": 0.425}}, "LAK": {"rho_lambda_1e-16_ohm_m2": {"along a": 16.2, "along c": 30.9, "mean": 19.2}, "mean_speed_1e5_m_s": 11.5, "ballistic_conductance_1e15_S_m2": {"(0001)": 0.292, "(10-10)": 0.433, "(11-20)": 0.426, "(10-11)": 0.397}}, "HSE06": {"rho_lambda_1e-16_ohm_m2": {"along a": 15.5, "along c": 28.2, "mean": 18.2}, "mean_speed_1e5_m_s": 12.3, "ballistic_conductance_1e15_S_m2": {"(0001)": 0.314, "(10-10)": 0.453, "(11-20)": 0.443, "(10-11)": 0.42}}, "r²SCAN with spin–orbit coupling": {"rho_lambda_1e-16_ohm_m2": {"along a": 16.1, "along c": 31.9, "mean": 19.3}, "mean_speed_1e5_m_s": 10.6, "ballistic_conductance_1e15_S_m2": {"(0001)": 0.283, "(10-10)": 0.431, "(11-20)": 0.426, "(10-11)": 0.395}}}, "at_0_K": {"Hall_coefficient_1e-10_m3_C": {"r²SCAN": {"equal_mean_free_paths": {"field along a": 4.51, "field along c": 4.9, "mean": 4.64}, "equal_relaxation_times": {"field along a": 5.02, "field along c": 5.36, "mean": 5.13}}}, "largest_change_of_a_component_with_finer_meshes_and_sheets_in_r²SCAN": {"equal_mean_free_paths": {"1e-10_m3_C": 0.007, "percent_of_the_largest_component": 0.1}, "equal_relaxation_times": {"1e-10_m3_C": 0.008, "percent_of_the_largest_component": 0.1}}}, "copper_calculated_likewise": {"Hall_coefficient_at_295_K_1e-10_m3_C": {"with_the_phonons'_scattering": {"r²SCAN": -0.399, "PBEsol": -0.389, "RPBE": -0.477}, "equal_mean_free_paths": {"r²SCAN": -0.357, "PBEsol": -0.358, "LAK": -0.35, "HSE06": -0.375}, "equal_relaxation_times": {"r²SCAN": -0.452, "PBEsol": -0.453, "LAK": -0.444, "HSE06": -0.472}}, "transverse_magnetoresistance_at_100_T_nm_percent": {"r²SCAN": 0.027, "PBEsol": 0.027, "LAK": 0.027, "HSE06": 0.028}}, "structure_in_r²SCAN": {"conventional_cell": {"lengths_A": [4.569, 4.569, 5.5661], "angles_deg": [90.0, 90.0, 120.0]}, "primitive_vectors_A": [[4.569, 0.0, 0.0], [-2.2845, 3.9569, 0.0], [0.0, 0.0, 5.5661]], "fractional_sites": [["Pt", 0.3333, 0.6667, 0.1629], ["Pt", 0.6667, 0.3333, 0.8371], ["In", 0.0, 0.0, 0.0], ["In", 0.3333, 0.6667, 0.6511], ["In", 0.6667, 0.3333, 0.3489]]}, "run_times": ["r²SCAN relaxation of the crystal, with a search for lower electronic states, in our DFT code (5 atoms): 142 s on 32 vCPUs (AMD EPYC 9755).", "r²SCAN Fermi sheets at 295 K, with their orbits in a magnetic field, in our DFT code (5 atoms): 140 s on 16 vCPUs (Intel Xeon).", "r²SCAN Fermi sheets at 0 K, with their orbits in a magnetic field, in our DFT code, 2 runs (5 atoms): 18 to 26 s each on 16 vCPUs (AMD EPYC 9R45, Intel Xeon).", "PBEsol Fermi sheets at 295 K, with their orbits in a magnetic field, in our DFT code (5 atoms): 55 s on 16 vCPUs (AMD EPYC).", "LAK Fermi sheets at 295 K, with their orbits in a magnetic field, in our DFT code (5 atoms): 106 s on 16 vCPUs (AMD EPYC 9755).", "HSE06 Fermi sheets at 295 K, with their orbits in a magnetic field, in our DFT code (5 atoms): 142 s on 16 vCPUs (AMD EPYC 9755).", "r²SCAN with spin–orbit coupling Fermi sheets at 295 K, with their orbits in a magnetic field, in our DFT code (5 atoms): 157 s on 16 vCPUs (Intel Xeon).", "r²SCAN phonons and their Hall coefficient, in our DFT code (5 atoms): 2,413 s on 32 vCPUs (Intel Xeon)."]}